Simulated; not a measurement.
{"formula": "Sr3Y3ScTe8", "space_group": "R-3m", "property": "band gap", "method": {"name": "HSE06, without phonons or spin–orbit coupling, but for the values that name the coupling", "program": "dft", "known_error": "In our tests HSE06 closed several narrow gaps, of up to 0.3 eV, and an optical one of 0.75 eV. A zero can also be false where the real crystal has a lower symmetry."}, "notes": ["The calculation keeps the crystal's symmetry, so it could miss a gap that needs orbitals or charges to order, or atoms to pair."], "values": {"band_gap_eV": 0.0, "band_gap_with_spin_orbit_eV": 0.0}, "structure": {"cell": {"a": 8.789, "c": 22.682}, "sites": [["Sr", "9d", 0.5, 0, 0.5], ["Y", "9e", 0.5, 0, 0], ["Sc", "3a", 0, 0, 0], ["Te", "6c", 0, 0, 0.2559], ["Te", "18h", 0.1639, 0.8361, 0.0752]], "relaxed_in": "r²SCAN+rVV10", "starting_structure": "a calculated one from the Alexandria database"}, "ground_state": {"method": "r²SCAN+rVV10", "program": "dft", "energy_above_hull_meV_per_atom": 42, "band_gap_eV": 0.0, "band_gap_with_spin_orbit_eV": 0.0, "magnetic_order": "none"}, "notes_on_the_results": {"notes": ["When HSE06 is made self-consistent with spin–orbit coupling, there is still no gap.", "The remaining notes are on the crystal's structure and ground state.", "The ground state's Fermi level lies about 0.8 eV above a gap of about 1.1 eV, with 2 electrons between them for every 15 atoms."]}, "run_times": {"this_property": ["HSE06 single point with band energies (15 atoms, 3×3×3 k-mesh, bands at 6 k-points): 48 s on 16 vCPUs (AMD EPYC).", "r²SCAN+SOC single point with band energies (15 atoms, 4×4×4 k-mesh, with a search for the band edges over many further k-points): 28 s on 16 vCPUs (AMD EPYC).", "HSE06+SOC single point with band energies (15 atoms, 3×3×3 k-mesh, bands at 3 k-points): 6.0 min on 16 vCPUs (AMD EPYC).", "r²SCAN single point (15 atoms, 25 k-points): 13 s on 4 vCPUs (Intel Xeon).", "r²SCAN single point (15 atoms, 6×6×6 k-mesh): 17 s on 16 vCPUs (AMD EPYC).", "r²SCAN single point with band energies (15 atoms, 98 k-points, bands at 60 k-points): 22 s on 16 vCPUs (Intel Xeon).", "Together these used 2.1 vCPU-hours."]}}